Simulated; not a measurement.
{"subject": "A step of wet etching: the Si–O bond of Si(C₂H₅)(OH)₂–OSiH₃, attacked in water by H₃PO₄, with 3 further water molecules", "context": "The cluster is a free molecule that stands for one site of a low-k film or a silane's monolayer, with no lattice to hold it. The etchant is met in hot phosphoric acid. Clusters and etchants are crossed systematically, so this needn't be a workable etch, and one step's rate isn't a film's etch rate.", "cluster_smiles": "CC[Si:1](O)(O)[O:2][SiH3]", "etchant_smiles": "[OH:3]P(O)(O)=O", "numbered_atoms": "1 is the centre, 2 leaves it, and 3 or an atom like it attacks. Protons on N, O, S and halogens are free to move, so the names are of the starting forms.", "total_charge": 0, "method": {"search": "A learned potential (OrbMol-v2), with a correction for the solvent that we fitted to DFT, searched at random for the complexes, intermediates and saddles, with protons passing directly or by way of the other molecules. It kept only paths on which the named etchant breaks the named bond, though a water may bind the centre too, and which leave the cluster's other bonds whole. So an attack by another of the molecules, on another bond or on a capping group may be faster. Most of that search ran on a quicker network that we taught to copy the potential, which then refined the lowest. All structures are closed shells, so no path by way of radicals, or of the solid's own electrons and holes, was searched.", "structures_and_vibrations": "B3LYP-D4 in PySCF, in a C-PCM continuum of water with SMD's radii (but at least 2 Å for metals), then converged the lowest candidates, followed each saddle downhill to both its ends by relaxations in short steps, and gave the vibrations, by differences of its forces. Its basis is def2-SVP on H to F, and def2-TZVP on heavier atoms without the main groups' f functions, with diffuse functions on N, chalcogens and halogens. Every structure, vibration and energy here is from DFT or beyond. ", "energies": "Final energies are single points by PySCF, in the def2-TZVPD basis with density fitting, in SMD's continuum of water at 25 °C, with SMD18's radii for Br and I and at least 2 Å for each metal. Elements past Kr have def2's scalar-relativistic core potentials, and there is no other relativity, no spin–orbit coupling and no counterpoise correction. The second continuum is C-PCM, with 1.2 times the van der Waals radii (1.32 Å for H, and at least 2.4 Å for metals) and no surface tensions. The values in a vacuum are on the same structures. There most ions with two or more negative charges don't bind their last electrons, which only the basis holds in. CCSD(T) is a composite estimate of its basis limit in a vacuum, with ωB97M-V's solvation energy added: Hartree–Fock in quadruple zeta, MP2's correlation extrapolated from triple and quadruple zeta (both by PySCF), and Psi4's DLPNO-CCSD(T) less its local MP2 in triple zeta, with its normal cut-offs, but for a tight one on pairs and looser ones on triples. The bases are jun-cc-pV(n+d)Z for H, B to F and Al to Cl, cc-pwCVnZ for the d block, and aug-cc-pwCVnZ less its highest diffuse shell for the heavier p block, with core potentials from Cu on. The d block's outer cores and the heavier p block's d shells are correlated, and other cores are frozen. On 14 small reactions of ours, the local approximation was 0.014 eV (0.6% of their mean size) from canonical CCSD(T) on average, and at most 0.04 eV (3%), and bound every complex a little too weakly.", "charges_and_bond_orders": "Charges, Wiberg's bond orders (both in intrinsic atomic orbitals) and frontier levels are ωB97M-V's in SMD. Atoms are numbered by their lines in that point's own structure, and angles are in degrees.", "free_energies": "A free energy adds to each method's energy the zero-point and thermal terms of a rigid rotor and harmonic oscillator, with Grimme's free-rotor entropy for soft modes, at 1 mol/L. Each state is the lowest arrangement that was found for it, with no symmetry number or entropy of conformers, so values are for one bond. Changes of conformer and of hydrogen bonds, the moves of protons away from an intermediate's centre or within the reactants' and products' complexes, and a metal's uptake of water are all taken to be fast.", "barriers_and_rates": "The barrier is the largest rise in free energy along the path, from the separate reactants, their complex, or any intermediate that is reached before that rise's top. B3LYP-D4, with estimated thermal terms, judges which minima off the path are so reached. But where such a minimum seemed deep enough to raise the barrier, and its way in lay within about 30 kJ/mol of that top, ωB97M-V at 25 °C settles it for all methods. Every method's barrier is along the path that is lowest by ωB97M-V, which needn't be its own lowest. Rates are Eyring's, with no tunnelling or recrossing. The continuum is that of pure water at 25 °C at every temperature, which is a rough stand-in for a hot or concentrated bath, and its own entropy is counted in the energy. Bringing molecules together costs a gas's entropy here, so a barrier from the separate reactants probably grows too fast with temperature, by roughly 15 kJ/mol in 100 K, and these rates give no reliable activation energy."}, "known_errors": "These calculations missed their check against measurements, in every method. On 31 measured rates of molecules in water, ωB97M-V's barriers are 13 kJ/mol (17%) off on average, which is over a hundredfold in rate. It orders 49 of 53 clearly different pairs of molecules' rates rightly, but its differences are about as far off as the measured ones are large. Against 19 etch rates of Si, Ge and their compounds, each taken as one site's barrier, it's 27 kJ/mol (30%) off, and orders only 16 of 21 clear pairs rightly, so it doesn't predict selectivities. Its 22 activation energies are 30 kJ/mol (51%) too low on average. No molecule tested an oxidation, fluoride's attack on Si, or any bond of Si or Ge but Si–O, and nothing tested HfO₂, ZrO₂, a low-k film or any III–V compound but AlN. For Si–O bonds, ωB97M-V's barriers are 13 kJ/mol (19%) too high on average for four methylsiloxanes with H₃O⁺ and OH⁻, but 30 (30%) too low against six etch rates of silica. In our own tests, three new searches in place of the one, with an earlier and less thorough way of following them up, moved 102 barriers by 4 kJ/mol (6%) on average, 13 of them by over 10, and by at most 26. Converging and vibrating the structures again in a triple-zeta basis on every atom moved 21 smaller cases' barriers by 1.2 kJ/mol (1.4%) on average, and by at most 4. The forces leave out the grid's response. Adding it, on a finer grid, moved 34 structures' free energies by 0.3 kJ/mol on average (0.4% of a typical barrier), and by at most 3.", "separate_reactants": {"about": "The zero of every level is the cluster alone at 1 mol/L, and the etchant together with its waters at 1 mol/L, each in the continuum.", "cluster": {"centre": "Si3", "centre's_charge": 1.85, "centre's_neighbours": [{"atoms": "Si3–O6", "group": "O(Si), which leaves", "length_ang": 1.635, "bond_order": 0.72, "charge": -1.02, "hydrogen_bonds_accepted": 0}, {"atoms": "Si3–C2", "group": "CH₂(C)", "length_ang": 1.848, "bond_order": 0.78, "charge": -0.75, "angle_from_the_leaving_atom": 112}, {"atoms": "Si3–O4", "group": "OH", "length_ang": 1.654, "bond_order": 0.74, "charge": -0.92, "hydrogen_bonds_accepted": 0, "angle_from_the_leaving_atom": 104}, {"atoms": "Si3–O5", "group": "OH", "length_ang": 1.647, "bond_order": 0.76, "charge": -0.91, "hydrogen_bonds_accepted": 0, "angle_from_the_leaving_atom": 110}], "highest_filled_eV": -10.546, "lowest_empty_eV": 0.772}, "etchant_with_its_waters": {"molecules": "H₃PO₄ + 3 H₂O", "highest_filled_eV": -11.023, "imaginary_modes_counted_as_real_per_cm": ["14i"]}}, "mechanism": "associative: the centre takes a new group, and the bond breaks afterwards", "lowest_path_found": [{"point": "the reactants' complex", "molecules": "Si₂C₂H₁₀O₃ + H₃PO₄ + 3 H₂O", "free_energy_at_25_C_kJ_per_mol": {"ωB97M-V": 19.1, "PBE0-D3(BJ)": 12.7, "r²SCAN-D4": 11.6, "LC-ωPBE-D3(BJ)": 18.8, "ωB97M-V in C-PCM": 15.6}, "energy_without_thermal_terms_by_ωB97M-V_kJ_per_mol": -49.5, "centre": "Si3", "centre's_charge": 1.82, "centre's_neighbours": [{"atoms": "Si3–O6", "group": "O(Si), which leaves", "length_ang": 1.631, "bond_order": 0.74, "charge": -1.0, "hydrogen_bonds_accepted": 0}, {"atoms": "Si3–C2", "group": "CH₂(C)", "length_ang": 1.846, "bond_order": 0.81, "charge": -0.73, "angle_from_the_leaving_atom": 112}, {"atoms": "Si3–O4", "group": "OH", "length_ang": 1.661, "bond_order": 0.71, "charge": -0.89, "hydrogen_bonds_accepted": 1, "angle_from_the_leaving_atom": 104}, {"atoms": "Si3–O5", "group": "OH", "length_ang": 1.655, "bond_order": 0.74, "charge": -0.9, "hydrogen_bonds_accepted": 1, "angle_from_the_leaving_atom": 110}]}, {"point": "saddle 1", "what": "Between the two ends of its descents, Si3–O12 forms and H28 moves from O14 to O4.", "unstable_mode_per_cm": "118i", "that_mode_mostly_changes": ["Si3–O12"], "free_energy_at_25_C_kJ_per_mol": {"ωB97M-V": 74.6, "PBE0-D3(BJ)": 75.4, "r²SCAN-D4": 73.3, "LC-ωPBE-D3(BJ)": 75.1, "ωB97M-V in C-PCM": 78.0}, "energy_without_thermal_terms_by_ωB97M-V_kJ_per_mol": 5.5, "centre": "Si3", "centre's_charge": 1.78, "centre's_neighbours": [{"atoms": "Si3–O6", "group": "O(Si), which leaves", "length_ang": 1.632, "bond_order": 0.74, "charge": -1.0, "hydrogen_bonds_accepted": 0}, {"atoms": "Si3–C2", "group": "CH₂(C)", "length_ang": 1.855, "bond_order": 0.81, "charge": -0.71, "angle_from_the_leaving_atom": 121}, {"atoms": "Si3–O4", "group": "OH₂", "length_ang": 1.783, "bond_order": 0.51, "charge": -0.72, "hydrogen_bonds_accepted": 0, "angle_from_the_leaving_atom": 94}, {"atoms": "Si3–O5", "group": "OH", "length_ang": 1.647, "bond_order": 0.76, "charge": -0.89, "hydrogen_bonds_accepted": 1, "angle_from_the_leaving_atom": 116}, {"atoms": "Si3–O12", "group": "O(P)", "length_ang": 2.352, "bond_order": 0.19, "charge": -1.03, "hydrogen_bonds_accepted": 0, "angle_from_the_leaving_atom": 82}], "other_changing_bonds": [{"atoms": "O4–H28", "length_ang": 1.035, "bond_order": 0.63}, {"atoms": "O14–H28", "length_ang": 1.513, "bond_order": 0.2}]}, {"point": "intermediate 1", "what": "an adduct", "molecules": "Si₂C₂H₁₃PO₇ + 3 H₂O", "free_energy_at_25_C_kJ_per_mol": {"ωB97M-V": 56.0, "PBE0-D3(BJ)": 57.6, "r²SCAN-D4": 56.8, "LC-ωPBE-D3(BJ)": 55.8, "ωB97M-V in C-PCM": 55.7}, "energy_without_thermal_terms_by_ωB97M-V_kJ_per_mol": -14.8, "centre": "Si3", "centre's_charge": 1.77, "centre's_neighbours": [{"atoms": "Si3–O6", "group": "O(Si), which leaves", "length_ang": 1.652, "bond_order": 0.7, "charge": -1.01, "hydrogen_bonds_accepted": 0}, {"atoms": "Si3–C2", "group": "CH₂(C)", "length_ang": 1.863, "bond_order": 0.79, "charge": -0.71, "angle_from_the_leaving_atom": 121}, {"atoms": "Si3–O4", "group": "OH₂", "length_ang": 2.012, "bond_order": 0.33, "charge": -0.7, "hydrogen_bonds_accepted": 0, "angle_from_the_leaving_atom": 83}, {"atoms": "Si3–O5", "group": "OH", "length_ang": 1.668, "bond_order": 0.73, "charge": -0.88, "hydrogen_bonds_accepted": 1, "angle_from_the_leaving_atom": 117}, {"atoms": "Si3–O12", "group": "O(P)", "length_ang": 1.815, "bond_order": 0.48, "charge": -0.98, "hydrogen_bonds_accepted": 0, "angle_from_the_leaving_atom": 91}]}, {"point": "saddle 2", "what": "Between the two ends of its descents, Si3–O6 breaks, H26 moves from O8 to O6, H31 moves from O14 to O10 and H32 moves from O4 to O14.", "unstable_mode_per_cm": "269i", "that_mode_mostly_changes": ["O8–H26", "O6–H26"], "free_energy_at_25_C_kJ_per_mol": {"ωB97M-V": 83.0, "PBE0-D3(BJ)": 77.5, "r²SCAN-D4": 75.9, "LC-ωPBE-D3(BJ)": 76.8, "ωB97M-V in C-PCM": 85.5}, "energy_without_thermal_terms_by_ωB97M-V_kJ_per_mol": 19.5, "centre": "Si3", "centre's_charge": 1.77, "centre's_neighbours": [{"atoms": "Si3–O6", "group": "OH(Si), which leaves", "length_ang": 1.956, "bond_order": 0.38, "charge": -0.88, "hydrogen_bonds_accepted": 0}, {"atoms": "Si3–C2", "group": "CH₂(C)", "length_ang": 1.859, "bond_order": 0.8, "charge": -0.71, "angle_from_the_leaving_atom": 94}, {"atoms": "Si3–O4", "group": "OH₂", "length_ang": 1.858, "bond_order": 0.44, "charge": -0.71, "hydrogen_bonds_accepted": 0, "angle_from_the_leaving_atom": 172}, {"atoms": "Si3–O5", "group": "OH", "length_ang": 1.656, "bond_order": 0.77, "charge": -0.89, "hydrogen_bonds_accepted": 0, "angle_from_the_leaving_atom": 89}, {"atoms": "Si3–O12", "group": "O(P)", "length_ang": 1.674, "bond_order": 0.66, "charge": -0.98, "hydrogen_bonds_accepted": 0, "angle_from_the_leaving_atom": 87}], "other_changing_bonds": [{"atoms": "O6–H26", "length_ang": 1.116, "bond_order": 0.51}, {"atoms": "O8–H26", "length_ang": 1.323, "bond_order": 0.31}], "other_imaginary_modes_counted_as_real_per_cm": ["24i"]}, {"point": "the products' complex", "molecules": "SiC₂H₉PO₆ + SiH₄O + 3 H₂O", "free_energy_at_25_C_kJ_per_mol": {"ωB97M-V": 26.9, "PBE0-D3(BJ)": 18.5, "r²SCAN-D4": 20.7, "LC-ωPBE-D3(BJ)": 24.0, "ωB97M-V in C-PCM": 26.1}, "energy_without_thermal_terms_by_ωB97M-V_kJ_per_mol": -32.5, "centre": "Si3", "centre's_charge": 1.84, "centre's_neighbours": [{"atoms": "Si3–O6", "group": "OH(Si), which leaves", "length_ang": 3.554, "bond_order": 0, "charge": -0.91, "hydrogen_bonds_accepted": 1}, {"atoms": "Si3–C2", "group": "CH₂(C)", "length_ang": 1.846, "bond_order": 0.79, "charge": -0.75}, {"atoms": "Si3–O4", "group": "OH", "length_ang": 1.638, "bond_order": 0.77, "charge": -0.9, "hydrogen_bonds_accepted": 1}, {"atoms": "Si3–O5", "group": "OH", "length_ang": 1.635, "bond_order": 0.78, "charge": -0.92, "hydrogen_bonds_accepted": 0}, {"atoms": "Si3–O12", "group": "O(P)", "length_ang": 1.673, "bond_order": 0.64, "charge": -0.97, "hydrogen_bonds_accepted": 0}]}], "barrier": {"at_25_C_kJ_per_mol": {"ωB97M-V": 83.0, "PBE0-D3(BJ)": 77.5, "r²SCAN-D4": 75.9, "LC-ωPBE-D3(BJ)": 76.8, "ωB97M-V in C-PCM": 85.5}, "range_over_the_methods_kJ_per_mol": 9.6, "that_range_as_percent_of_ωB97M-V's_barrier": 12, "by_ωB97M-V_it_runs": "from the separate reactants to saddle 2", "its_parts_by_ωB97M-V_kJ_per_mol": {"energy_in_a_vacuum": -15.7, "the_continuum": 35.3, "zero_point_energy": 4.6, "thermal_enthalpy": -2.1, "minus_T_times_entropy": 60.9}, "the_same_rise_by_the_structures'_B3LYP-D4_kJ_per_mol": 80.4}, "rates": [{"celsius": 25, "barrier_by_ωB97M-V_kJ_per_mol": 83.0, "log10_of_the_rate_per_second_with_1_mol_per_L_of_etchant": {"ωB97M-V": -1.8, "PBE0-D3(BJ)": -0.8, "r²SCAN-D4": -0.5, "LC-ωPBE-D3(BJ)": -0.7, "ωB97M-V in C-PCM": -2.2}, "log10_of_the_dilute_rate_constant_from_the_separate_reactants_by_ωB97M-V_L_per_mol_s": -1.8}, {"celsius": 80, "barrier_by_ωB97M-V_kJ_per_mol": 94.5, "log10_of_the_rate_per_second_with_1_mol_per_L_of_etchant": {"ωB97M-V": -1.1, "PBE0-D3(BJ)": -0.3, "r²SCAN-D4": -0.1, "LC-ωPBE-D3(BJ)": -0.2, "ωB97M-V in C-PCM": -1.5}}, {"celsius": 160, "barrier_by_ωB97M-V_kJ_per_mol": 111.0, "log10_of_the_rate_per_second_with_1_mol_per_L_of_etchant": {"ωB97M-V": -0.4, "PBE0-D3(BJ)": 0.2, "r²SCAN-D4": 0.4, "LC-ωPBE-D3(BJ)": 0.3, "ωB97M-V in C-PCM": -0.7}}], "another_path": {"mechanism": "associative: the centre takes a new group, and the bond breaks afterwards", "points": ["the reactants' complex", {"point": "saddle 3", "what": "Between the two ends of its descents, Si3–O12 forms and H34 moves from O11 to O15.", "unstable_mode_per_cm": "572i", "that_mode_mostly_changes": ["O15–H34", "O11–H34"], "free_energy_at_25_C_kJ_per_mol": {"ωB97M-V": 64.7, "PBE0-D3(BJ)": 59.4, "r²SCAN-D4": 54.4, "LC-ωPBE-D3(BJ)": 63.4, "ωB97M-V in C-PCM": 55.1}, "energy_without_thermal_terms_by_ωB97M-V_kJ_per_mol": -0.6, "note": "By ωB97M-V, with the thermal terms, it lies under a neighbouring minimum, and so is no barrier from that side.", "centre": "Si3", "centre's_charge": 1.77, "centre's_neighbours": [{"atoms": "Si3–O6", "group": "O(Si), which leaves", "length_ang": 1.735, "bond_order": 0.58, "charge": -1.04, "hydrogen_bonds_accepted": 0}, {"atoms": "Si3–C2", "group": "CH₂(C)", "length_ang": 1.875, "bond_order": 0.76, "charge": -0.72, "angle_from_the_leaving_atom": 100}, {"atoms": "Si3–O4", "group": "OH", "length_ang": 1.69, "bond_order": 0.69, "charge": -0.86, "hydrogen_bonds_accepted": 1, "angle_from_the_leaving_atom": 93}, {"atoms": "Si3–O5", "group": "OH", "length_ang": 1.697, "bond_order": 0.67, "charge": -0.86, "hydrogen_bonds_accepted": 1, "angle_from_the_leaving_atom": 93}, {"atoms": "Si3–O12", "group": "O(P)", "length_ang": 1.982, "bond_order": 0.36, "charge": -0.99, "hydrogen_bonds_accepted": 0, "angle_from_the_leaving_atom": 174}], "other_changing_bonds": [{"atoms": "O11–H34", "length_ang": 1.173, "bond_order": 0.45}, {"atoms": "O15–H34", "length_ang": 1.245, "bond_order": 0.38}], "other_imaginary_modes_counted_as_real_per_cm": ["20i"]}, {"point": "intermediate 2", "what": "an adduct", "molecules": "Si₂C₂H₁₂PO₇⁻ + H₃O⁺ + 2 H₂O", "free_energy_at_25_C_kJ_per_mol": {"ωB97M-V": 73.6, "PBE0-D3(BJ)": 68.8, "r²SCAN-D4": 65.1, "LC-ωPBE-D3(BJ)": 72.2, "ωB97M-V in C-PCM": 68.5}, "energy_without_thermal_terms_by_ωB97M-V_kJ_per_mol": -2.9, "centre": "Si3", "centre's_charge": 1.77, "centre's_neighbours": [{"atoms": "Si3–O6", "group": "O(Si), which leaves", "length_ang": 1.747, "bond_order": 0.57, "charge": -1.04, "hydrogen_bonds_accepted": 0}, {"atoms": "Si3–C2", "group": "CH₂(C)", "length_ang": 1.878, "bond_order": 0.76, "charge": -0.72, "angle_from_the_leaving_atom": 99}, {"atoms": "Si3–O4", "group": "OH", "length_ang": 1.702, "bond_order": 0.66, "charge": -0.84, "hydrogen_bonds_accepted": 1, "angle_from_the_leaving_atom": 91}, {"atoms": "Si3–O5", "group": "OH", "length_ang": 1.701, "bond_order": 0.67, "charge": -0.86, "hydrogen_bonds_accepted": 1, "angle_from_the_leaving_atom": 92}, {"atoms": "Si3–O12", "group": "O(P)", "length_ang": 1.909, "bond_order": 0.41, "charge": -0.99, "hydrogen_bonds_accepted": 0, "angle_from_the_leaving_atom": 173}]}, {"point": "saddle 4", "what": "Between the two ends of its descents, Si3–O6 breaks and H26 moves from O8 to O6.", "unstable_mode_per_cm": "641i", "that_mode_mostly_changes": ["O6–H26", "O8–H26"], "free_energy_at_25_C_kJ_per_mol": {"ωB97M-V": 90.7, "PBE0-D3(BJ)": 79.3, "r²SCAN-D4": 74.5, "LC-ωPBE-D3(BJ)": 83.7, "ωB97M-V in C-PCM": 90.0}, "energy_without_thermal_terms_by_ωB97M-V_kJ_per_mol": 16.4, "centre": "Si3", "centre's_charge": 1.76, "centre's_neighbours": [{"atoms": "Si3–O6", "group": "O(Si), which leaves", "length_ang": 1.925, "bond_order": 0.4, "charge": -0.93, "hydrogen_bonds_accepted": 1}, {"atoms": "Si3–C2", "group": "CH₂(C)", "length_ang": 1.876, "bond_order": 0.78, "charge": -0.71, "angle_from_the_leaving_atom": 90}, {"atoms": "Si3–O4", "group": "OH", "length_ang": 1.758, "bond_order": 0.58, "charge": -0.89, "hydrogen_bonds_accepted": 1, "angle_from_the_leaving_atom": 171}, {"atoms": "Si3–O5", "group": "OH", "length_ang": 1.69, "bond_order": 0.69, "charge": -0.85, "hydrogen_bonds_accepted": 1, "angle_from_the_leaving_atom": 84}, {"atoms": "Si3–O12", "group": "O(P)", "length_ang": 1.71, "bond_order": 0.61, "charge": -0.97, "hydrogen_bonds_accepted": 0, "angle_from_the_leaving_atom": 87}], "other_changing_bonds": [{"atoms": "O6–H26", "length_ang": 1.234, "bond_order": 0.38}, {"atoms": "O8–H26", "length_ang": 1.173, "bond_order": 0.45}]}, "the products' complex"], "barrier_at_25_C_kJ_per_mol": {"ωB97M-V": 90.7, "PBE0-D3(BJ)": 79.3, "r²SCAN-D4": 74.5, "LC-ωPBE-D3(BJ)": 83.7, "ωB97M-V in C-PCM": 90.0}}, "net_reaction": {"about": "That bond's reaction with the neutral reagent, between separate molecules in the continuum with no explicit water, each at 1 mol/L but for water, which is pure. Against eight measured equilibria, ωB97M-V's net reactions are 28 kJ/mol (109%) too favourable for the four in which HF replaces a borate's OH, and 6 (47%) off on average for the rest.", "smiles": "CC[Si](O)(O)O[SiH3] + O=P(O)(O)O >> CC[Si](O)(O)OP(=O)(O)O + O[SiH3]", "free_energy_at_25_C_kJ_per_mol": {"ωB97M-V": 6.6, "PBE0-D3(BJ)": 6.0, "r²SCAN-D4": 7.1, "LC-ωPBE-D3(BJ)": 6.2, "CCSD(T)": 7.6, "ωB97M-V in C-PCM": 5.2}, "energy_without_thermal_terms_by_ωB97M-V_kJ_per_mol": 1.1}, "other_saddles_or_held_points": {"about": "These are the structures' own B3LYP-D4 energies, with no thermal terms, above the reactants' complex. None is on the paths above.", "list": [{"between": ["the products' complex", "an adduct"], "is_a_saddle": true, "energy_kJ_per_mol": 65.7, "changing_bonds_ang": ["Si–O 2.40"]}, {"between": ["intermediate 1", "an adduct"], "is_a_saddle": true, "energy_kJ_per_mol": 71.6, "changing_bonds_ang": ["O–H 1.11", "O–H 1.33"]}, {"between": ["the reactants' complex", "an adduct"], "is_a_saddle": true, "energy_kJ_per_mol": 80.3, "changing_bonds_ang": ["Si–O 1.91", "O–H 1.30", "O–H 1.14", "O–H 1.03", "O–H 1.54"]}, {"between": ["the products' complex", "an adduct"], "is_a_saddle": true, "energy_kJ_per_mol": 81.3, "changing_bonds_ang": ["Si–O 2.34", "O–H 1.06", "O–H 1.46"]}, {"between": ["intermediate 2", "an adduct"], "is_a_saddle": true, "energy_kJ_per_mol": 82.1, "changing_bonds_ang": ["O–H 1.31", "O–H 1.12"]}]}, "starts_in_the_search": 9677, "series": ["Si(OH)₂R–OSiH₃, in which what changes is the group R on the centre", "Si(C₂H₅)(OH)₂–OSiH₃ with each etchant"], "structures_ang": {"the separate cluster": ["C 0.124 -1.518 -1.472", "C 1.119 -0.383 -1.182", "Si 0.474 0.916 -0.036", "O -0.852 1.711 -0.622", "O 1.714 1.959 0.257", "O -0.049 0.277 1.375", "Si -1.311 -0.297 2.260", "H -0.164 -2.048 -0.550", "H -0.801 -1.138 -1.935", "H 0.556 -2.263 -2.159", "H 2.049 -0.786 -0.744", "H 1.422 0.115 -2.121", "H -0.787 2.138 -1.489", "H 1.558 2.733 0.820", "H -1.802 0.764 3.173", "H -0.834 -1.451 3.057", "H -2.413 -0.728 1.367"], "the reactants' complex": ["C 2.369 1.907 -2.392", "C 1.330 0.949 -3.001", "Si 0.330 -0.004 -1.777", "O -0.597 0.961 -0.792", "O 1.353 -0.900 -0.835", "O -0.744 -0.985 -2.515", "Si -1.818 -2.230 -2.462", "O -1.843 -2.112 2.828", "P -0.920 -1.335 1.844", "O -1.872 -0.283 1.152", "O 0.084 -0.537 2.760", "O -0.240 -2.238 0.876", "O -3.215 -0.784 4.562", "O 2.132 0.469 1.454", "O 0.649 2.703 0.795", "H 3.082 1.372 -1.745", "H 1.889 2.687 -1.781", "H 2.950 2.414 -3.179", "H 0.627 1.502 -3.648", "H 1.827 0.211 -3.657", "H -0.139 1.678 -0.265", "H 0.881 -1.518 -0.215", "H -2.871 -1.960 -1.455", "H -2.434 -2.349 -3.804", "H -1.118 -3.492 -2.125", "H -2.373 -1.565 3.507", "H -1.445 0.227 0.393", "H 0.893 -0.151 2.293", "H -3.708 -0.061 4.140", "H -2.640 -0.346 5.211", "H 2.089 -0.012 0.595", "H 3.025 0.332 1.806", "H 1.325 2.061 1.108", "H 1.146 3.388 0.323"], "saddle 1": ["C -0.037 2.876 0.563", "C -0.856 1.984 -0.383", "Si -0.571 0.166 -0.143", "O -2.062 -0.239 0.747", "O 0.461 -0.354 1.030", "O -0.873 -0.892 -1.347", "Si -0.050 -1.794 -2.458", "O 3.038 0.104 0.431", "P 2.788 0.549 -0.978", "O 3.444 2.010 -1.108", "O 3.579 -0.350 -2.047", "O 1.357 0.550 -1.433", "O 0.217 -3.087 1.517", "O -2.446 -2.710 1.228", "O -2.644 1.179 2.828", "H -0.267 2.664 1.619", "H -0.252 3.942 0.384", "H 1.044 2.727 0.425", "H -1.933 2.174 -0.240", "H -0.632 2.231 -1.432", "H -2.298 0.313 1.568", "H 4.531 -0.438 -1.870", "H 1.162 -2.403 -1.868", "H 0.294 -1.003 -3.660", "H -0.978 -2.880 -2.861", "H 1.436 -0.198 0.914", "H 3.314 2.431 -1.975", "H -2.262 -1.237 0.933", "H 0.652 -3.541 0.778", "H 0.397 -2.130 1.367", "H -2.803 -3.176 0.455", "H -1.502 -3.013 1.313", "H -1.885 1.740 3.062", "H -3.363 1.803 2.639"], "intermediate 1": ["C -1.479 -0.763 -2.646", "C -1.057 -1.699 -1.500", "Si -0.635 -0.767 0.057", "O -2.470 -1.177 0.772", "O -0.051 -1.574 1.395", "O -1.118 0.799 0.265", "Si -0.366 2.262 0.302", "O 2.673 -1.527 0.867", "P 2.453 -0.664 -0.326", "O 3.354 0.619 -0.248", "O 2.799 -1.389 -1.706", "O 0.995 -0.230 -0.533", "O -3.033 0.137 2.979", "O -0.452 -0.185 3.775", "O 3.001 2.310 -2.198", "H -2.400 -0.211 -2.397", "H -1.670 -1.325 -3.574", "H -0.699 -0.016 -2.865", "H -1.849 -2.440 -1.308", "H -0.159 -2.266 -1.796", "H -2.726 -0.671 1.608", "H 3.709 -1.729 -1.767", "H 0.766 2.262 1.259", "H -1.376 3.252 0.746", "H 0.126 2.652 -1.043", "H 0.926 -1.700 1.395", "H 3.232 1.288 -1.000", "H -2.647 -2.115 0.949", "H -2.121 0.145 3.368", "H -3.243 1.064 2.790", "H -0.246 -0.697 2.958", "H 0.105 0.606 3.720", "H 2.092 2.651 -2.157", "H 3.566 3.097 -2.136"], "saddle 2": ["C 2.270 -1.042 0.533", "C 0.899 -1.230 1.206", "Si -0.486 -0.434 0.255", "O -0.780 -1.935 -0.799", "O -2.062 -0.490 0.761", "O -0.288 1.294 1.151", "Si 0.435 1.854 2.551", "O -0.990 2.650 -0.724", "P -0.583 1.719 -1.868", "O -1.605 1.436 -2.918", "O 0.728 2.261 -2.569", "O -0.124 0.365 -1.171", "O -1.731 -4.073 0.390", "O -2.116 -1.263 -2.943", "O 2.579 2.937 -0.809", "H 2.537 0.024 0.452", "H 2.278 -1.461 -0.485", "H 3.066 -1.540 1.108", "H 0.671 -2.305 1.296", "H 0.926 -0.849 2.239", "H -1.150 -2.755 -0.346", "H -2.332 0.220 1.362", "H -0.110 1.103 3.703", "H 1.902 1.671 2.478", "H 0.102 3.292 2.654", "H -0.623 2.040 0.391", "H -3.071 -1.405 -2.856", "H 1.446 2.531 -1.917", "H -2.427 -3.833 1.023", "H -1.049 -4.510 0.927", "H -2.000 -0.279 -2.994", "H -1.326 -1.745 -1.634", "H 2.795 2.164 -0.263", "H 2.220 3.587 -0.184"], "the products' complex": ["C 1.838 -1.789 0.426", "C 0.643 -1.382 1.305", "Si -0.835 -0.781 0.378", "O -1.561 -1.941 -0.522", "O -1.992 -0.096 1.308", "O -1.118 2.424 1.888", "Si 0.262 2.759 2.745", "O -1.001 2.817 -0.717", "P -0.592 1.656 -1.554", "O -1.678 1.294 -2.611", "O 0.719 1.904 -2.377", "O -0.294 0.372 -0.708", "O -0.759 -4.469 -0.309", "O -1.886 -1.202 -3.148", "O 2.803 2.356 -0.880", "H 2.208 -0.936 -0.164", "H 1.568 -2.588 -0.282", "H 2.675 -2.158 1.040", "H 0.315 -2.230 1.933", "H 0.939 -0.585 2.010", "H -1.263 -2.891 -0.427", "H -1.776 0.798 1.670", "H 0.114 2.093 4.059", "H 1.456 2.228 2.038", "H 0.431 4.221 2.935", "H -1.113 2.658 0.915", "H -2.771 -1.430 -3.474", "H 1.537 2.111 -1.812", "H -1.116 -4.900 0.484", "H 0.204 -4.490 -0.185", "H -1.760 0.305 -2.887", "H -1.831 -1.586 -2.238", "H 2.559 2.172 0.043", "H 3.076 3.288 -0.883"], "saddle 3": ["C 2.438 -1.437 -1.120", "C 1.370 -1.670 -0.038", "Si 1.009 -0.136 0.978", "O -0.442 -0.021 1.838", "O 1.897 1.279 0.679", "O 1.923 -0.501 2.407", "Si 3.043 -1.521 2.996", "O 0.918 2.682 -1.246", "P -0.386 1.799 -1.224", "O -0.728 1.625 -2.739", "O -1.529 2.554 -0.528", "O -0.089 0.474 -0.555", "O -3.111 0.746 -3.144", "O -3.807 -0.504 -0.759", "O -2.674 1.159 1.076", "H 2.623 -2.349 -1.710", "H 3.399 -1.129 -0.678", "H 2.130 -0.644 -1.821", "H 1.692 -2.489 0.628", "H 0.433 -2.010 -0.507", "H -0.327 -0.227 2.777", "H 2.602 1.436 1.323", "H 4.197 -1.671 2.069", "H 2.478 -2.877 3.239", "H 3.548 -0.993 4.290", "H 1.514 2.334 -0.510", "H -3.408 0.308 -2.311", "H -3.160 0.512 0.502", "H -1.683 1.297 -2.921", "H -3.741 1.468 -3.293", "H -3.372 -1.373 -0.734", "H -4.754 -0.698 -0.668", "H -1.885 0.655 1.438", "H -2.119 1.921 0.263"], "intermediate 2": ["C 2.647 -0.990 -0.602", "C 1.390 -1.446 0.158", "Si 0.644 -0.093 1.224", "O -0.975 -0.230 1.731", "O 1.456 1.393 1.381", "O 1.213 -0.623 2.789", "Si 2.251 -1.656 3.491", "O 0.659 3.062 -0.410", "P -0.436 2.043 -0.922", "O -0.198 2.046 -2.484", "O -1.836 2.495 -0.597", "O -0.093 0.664 -0.366", "O -2.137 0.658 -3.675", "O -3.278 -0.920 -1.656", "O -3.042 0.532 0.459", "H 3.050 -1.794 -1.239", "H 3.448 -0.685 0.090", "H 2.430 -0.128 -1.253", "H 1.631 -2.328 0.775", "H 0.624 -1.779 -0.562", "H -1.060 -0.586 2.629", "H 1.943 1.484 2.212", "H 3.598 -1.609 2.857", "H 1.768 -3.062 3.419", "H 2.401 -1.295 4.926", "H 1.141 2.620 0.357", "H -2.830 1.220 -4.060", "H -3.159 -0.094 -0.346", "H -0.915 1.563 -2.990", "H -1.814 0.118 -4.415", "H -2.860 -0.401 -2.384", "H -2.759 -1.738 -1.596", "H -2.254 0.162 1.009", "H -2.648 1.396 0.049"], "saddle 4": ["C 0.993 -1.557 -2.625", "C 0.104 -2.126 -1.505", "Si -0.112 -0.952 -0.057", "O 0.732 -1.884 1.172", "O -1.466 -0.874 0.951", "O -1.137 0.240 -1.167", "Si -2.754 0.185 -1.516", "O 0.354 2.065 -1.556", "P 1.446 1.687 -0.539", "O 2.826 1.501 -1.310", "O 1.700 2.669 0.558", "O 1.064 0.286 0.035", "O 0.597 1.983 2.779", "O -1.851 1.563 2.132", "O 1.482 -0.361 3.238", "H 0.585 -0.618 -3.029", "H 1.085 -2.266 -3.464", "H 2.012 -1.343 -2.264", "H -0.893 -2.367 -1.911", "H 0.527 -3.078 -1.145", "H 1.118 -0.749 4.049", "H -1.400 -1.466 1.716", "H -2.954 0.883 -2.810", "H -3.565 0.868 -0.480", "H -3.199 -1.223 -1.640", "H -0.466 1.230 -1.470", "H 2.783 0.893 -2.070", "H 1.541 -2.312 0.856", "H 0.958 1.035 2.992", "H 1.065 2.294 1.924", "H -2.175 2.200 1.477", "H -1.804 0.696 1.656", "H 1.197 -0.967 2.493", "H -0.394 1.864 2.532"]}, "run_times": ["search by a learned potential (OrbMol-v2) plus a model of solvation (34 atoms): 712 s on 32 vCPUs (Intel Xeon).", "convergence of saddles, with the descents to their ends, by B3LYP-D4 in C-PCM water, in PySCF, 9 runs (34 atoms): 554 to 1,797 s each on 16 vCPUs (AMD EPYC, Intel Xeon).", "relaxation of the lowest candidates by B3LYP-D4 in C-PCM water, in PySCF, 5 runs (34 atoms): 242 to 1,031 s each on 16 vCPUs (AMD EPYC, Intel Xeon).", "vibrations by B3LYP-D4 in C-PCM water, in PySCF, 9 runs (34 atoms): 991 to 1,645 s each on 32 vCPUs (AMD EPYC, Intel Xeon).", "def2-TZVPD single points in PySCF, in four functionals in SMD water, and in ωB97M-V also in C-PCM and a vacuum, 14 runs (34 atoms): 978 to 1,363 s each on 8 vCPUs (AMD EPYC, Intel Xeon).", "search by a learned potential (OrbMol-v2) plus a model of solvation, 4 runs (17 to 19 atoms): 143 to 428 s each on 16 vCPUs (AMD EPYC, Intel Xeon).", "relaxation of the lowest candidates by B3LYP-D4 in C-PCM water, in PySCF, 5 runs (6 to 17 atoms): 17 to 276 s each on 4 vCPUs (AMD EPYC, Intel Xeon).", "vibrations by B3LYP-D4 in C-PCM water, in PySCF, 4 runs (17 to 19 atoms): 206 to 377 s each on 16 vCPUs (AMD EPYC).", "def2-TZVPD single points in PySCF, in four functionals in SMD water, and in ωB97M-V also in C-PCM and a vacuum, 6 runs (6 to 19 atoms): 39 to 399 s each on 4 vCPUs (AMD EPYC, Intel Xeon).", "search by a learned potential (OrbMol-v2) plus a model of solvation, 2 runs (6 to 8 atoms): 18 to 161 s each on 4 vCPUs (AMD EPYC).", "vibrations by B3LYP-D4 in C-PCM water, in PySCF, 2 runs (6 to 8 atoms): 21 to 79 s each on 4 vCPUs (AMD EPYC).", "relaxation of the lowest candidates by B3LYP-D4 in C-PCM water, in PySCF (19 atoms): 254 s on 8 vCPUs (AMD EPYC)."]}